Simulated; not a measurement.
{"formula": "Na2TlBiBr6", "space_group": "R3", "property": "spin–orbit splittings at the band edges", "method": {"name": "r²SCAN with spin–orbit coupling", "program": "dft", "known_error": "In our tests on 11 semiconductors with no atom heavier than tellurium, r²SCAN's split-off energies were typically 5% under the measured ones (in Carrier and Wei, arXiv:cond-mat/0403409), while its gaps are usually too narrow, and its spin splittings have had only one test against measurement (Sakano et al., arXiv:1205.3005)."}, "notes": ["The bands, and so the gap, were made self-consistent with spin–orbit coupling, with no atom moved.", "Coordinates of k are in the reciprocal axes of the conventional cell.", "The remaining notes are on the crystal's structure and ground state.", "Without spin–orbit coupling, the gap in r²SCAN+rVV10 of a compound of Pb, Bi or Po can be far wider than the real one, as it is in PbTe and Bi₂Te₃.", "With spin–orbit coupling a gap in r²SCAN+rVV10 is usually too narrow, so it needn't be nearer the real one than the gap without."], "structure": {"cell": {"a": 7.489, "c": 20.328}, "sites": [["Na", "3a", 0, 0, 0], ["Na", "3a", 0, 0, 0.4824], ["Tl", "3a", 0, 0, 0.1952], ["Bi", "3a", 0, 0, 0.6749], ["Br", "9b", -0.0043, 0.3393, 0.4148], ["Br", "9b", 0.0152, 0.6076, 0.2518]], "relaxed_in": "r²SCAN+rVV10", "starting_structure": "a calculated one from the Alexandria database"}, "values": {"r²SCAN_gap_without_the_coupling_eV": 3.3, "r²SCAN_gap_with_the_coupling_eV": 2.17, "valence_top_at": "near k = (0.02, 0.02, 0)", "conduction_bottom_at": "near k = (0.12, −0.04, 0.04)", "valence_spin_splitting_meV": 17, "valence_spin_splitting_coefficient_α_eV_Å": 0.24, "conduction_spin_splitting_meV": 110, "conduction_spin_splitting_coefficient_α_eV_Å": 0.58}, "ground_state": {"method": "r²SCAN+rVV10", "program": "dft", "energy_above_hull_meV_per_atom": 33, "magnetic_order": "none"}, "notes_on_the_results": {"notes": ["Without the coupling, neither edge is a threefold level that lies clear of the other bands, so no split-off energy is given.", "Spins at the valence edge: the band's two branches lie 17 meV apart. The edge lies 0.035 Å⁻¹ from Γ, where time reversal makes them meet, and 3.8 meV higher than the band there. Near Γ they part by 2αk, with a linear coefficient α of 0.24 eV Å across [0 0 1] and next to nothing along it. The spins circle round the point at right angles to k, in Rashba's pattern. Their component along any one axis makes up at most 50% of their squared length, with each direction of k weighted by its splitting squared. Rashba's pattern makes up 95% of the spins' squared length, with the same weights.", "Spins at the conduction edge: the band's two branches lie 112 meV apart. The edge lies 0.108 Å⁻¹ from Γ, where time reversal makes them meet, and 29 meV lower than the band there. Near Γ they part by 2αk, with a linear coefficient α of 0.58 eV Å across [0 0 1] and 0.25 along it. The spins point towards the point or away from it, in a radial pattern. Their component along any one axis makes up at most 41% of their squared length, with each direction of k weighted by its splitting squared. Rashba's pattern makes up 7% of the spins' squared length, with the same weights."]}, "run_times": {"this_property": ["r²SCAN single point, 2 runs (10 atoms): 5 s (3×3×3 k-mesh) and 13 s (5×5×5 k-mesh) on 4 vCPUs (AMD EPYC).", "r²SCAN single point with band energies, 6 runs (10 atoms, 3×3×3 k-mesh): from 6 s (bands at 8 k-points) to 16 s (bands at 30 k-points) on 4 vCPUs, summing to 58 s.", "r²SCAN+SOC single point with band energies (10 atoms, 3×3×3 k-mesh, with a search for the band edges over many further k-points): 26 s on 16 vCPUs (AMD EPYC).", "Together these used 12 vCPU-minutes."]}}